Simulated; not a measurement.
{"formula": "Nb2Co2Zn", "space_group": "P4/mbm", "property": "magnetocrystalline anisotropy and orbital moments", "method": {"name": "r²SCAN with spin–orbit coupling, in the projected form, by second variation, summed by tetrahedra, without the spins' canting", "program": "dft", "known_error": "On 20 ferromagnetic metals in our tests, given their measured structures and orders, it had the measured easy direction for 16 and the anisotropy constant within a factor of two for 10, but another order can reverse its sign. r²SCAN has no unique form for spins that can tilt. On 60 random magnets with small cells, in the DFT code but with smearing, older PAW data and coarser k-meshes, the spin–orbit part in its multicollinear form, which we trust less, differed from the projected form's by a median of 21%, and had the other sign for 6."}, "notes": ["The anisotropy is for 0 K, and includes the dipolar energy. We haven't tested the orbital moments against measurements.", "The remaining notes are on the crystal's structure and ground state.", "r²SCAN puts the magnetic metals Cr, Fe and Co too low in energy beside many of their compounds, so one that has been made can seem unstable, most of all where that element is among its competing phases.", "r²SCAN can give a metal moments that are too large, or that the real one lacks, and can choose the wrong order."], "values": {"anisotropy_constant_MJ_per_m3": 0.21, "anisotropy_energy_meV_per_magnetic_atom": 0.046, "easy_axis": "c", "direction_is_clear_of_the_k_point_error": true, "orbital_moments_μB": {"spins along c": {"Nb": 0.004, "Co": 0.039}, "spins along a": {"Nb": 0.0, "Co": 0.037}}}, "structure": {"cell": {"a": 6.896, "c": 3.006}, "sites": [["Nb", "4g", 0.1713, 0.6713, 0], ["Co", "4h", 0.3714, 0.8714, 0.5], ["Zn", "2b", 0, 0, 0.5]], "relaxed_in": "r²SCAN", "starting_structure": "a calculated one from the Alexandria database"}, "ground_state": {"method": "r²SCAN", "program": "dft", "energy_above_hull_meV_per_atom": 86, "magnetic_order": "antiferromagnetic"}, "notes_on_the_results": {"notes": ["In the calculated order, spins are parallel out to 3.01 Å, and opposed in all of the Co–Co pairs at 3.83 Å and in none at 3.92 Å. The real crystal's pattern can be another.", "Spin–orbit coupling is added to the collinear state by second variation. In r²SCAN the spin moments within atomic spheres are Nb ±0.04, Co ±0.88 μB.", "The easy axis is c. Spins at right angles to it, along a, cost 0.046 meV per magnetic atom more, so K = 0.208 MJ/m³, to within about 0.011 from the k-points and how they are summed.", "In meV per magnetic atom, the energy along a less that along c is made of +0.0390 from spin–orbit coupling in second variation with smearing, +0.0032 from removing the smearing and +0.0041 from the dipolar fields between the atoms (without a sample's shape). Half the change in each element's spin–orbit energy is Nb −0.0077, Co +0.0441, Zn +0.0009. That splits what two elements cause together equally between them, and would add up to the first part if second order were exact.", "Orbital moments are means over a site's atoms, projected on orthogonalised (Löwdin) atomic orbitals, in second variation, and positive where parallel to the atom's spin.", "The dipolar part is summed over the spin density of the run without spin–orbit coupling. It leaves out each atom's field on itself, taking an atom to be all the points that lie nearest to it.", "In its projected form, r²SCAN sees the spin density only along the direction that is being tested, so a tilt of the spins away from that direction has no exchange field. Symmetry lets the spins cant when they lie along some of these directions. The projected form leaves out the energy of that canting, which can exceed the whole anisotropy, and reverse its sign.", "The finest k-mesh has 2,048 points. The directions' energies are summed on it by tetrahedra, which have no smearing but converge more slowly with the k-mesh. The density, the spin and orbital moments and the elements' shares have a Gaussian smearing of 0.1 eV. The PAW data and the cutoff, of 561 eV, are the defaults of the DFT code."]}, "run_times": {"this_property": ["r²SCAN single point (10 atoms, 256 k-points, spin-polarised): 66 s on 4 vCPUs (Intel Xeon).", "NumPy and SciPy, dipolar sum over the spin density: 10 s on 4 vCPUs (Intel Xeon).", "r²SCAN single point with force-theorem magnetic anisotropy, continued from the converged state (10 atoms, 256 k-points, 2,048-point k-mesh for the non-self-consistent bands, spin-polarised): 9.0 min on 4 vCPUs (Intel Xeon).", "Together these used 41 vCPU-minutes."]}}